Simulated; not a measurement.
{"title": "Diffusion of Li through Al, by vacancies", "series": ["Guests in Al, on the host's site", "Li in elemental metals, on the host's site"], "method": "Plane-wave PAW DFT in our DFT code, in a neutral periodic cell of the ideal crystal, of fixed size, at 0 K, with no zero-point energy or spin–orbit coupling. The learned potential PET-MAD-S 1.6 proposed starting structures, and gives none of the values. r²SCAN relaxed them with quicker settings: a 2×2×2 k-mesh, a smearing of 0.2 eV, coarser grids, larger cores for a host's late metals, and plane waves that fade out around 390 eV. r²SCAN's energies are single points at those structures, on a 9×9×9 mesh (interpolated from a coarser one) with that cutoff at 390 eV and a search for lower electronic and magnetic states, and are extrapolated from a smearing of 0.1 eV to none. PBEsol, RPBE and optB86b-vdW gave single points on the coarse mesh, with spin only where r²SCAN has moments and with those structures stretched to each one's own lattice, and take r²SCAN's correction for the mesh.", "search": "The potential found 3 forms and tried 20 paths between them. r²SCAN then made 4 relaxations, screened the saddles that could matter by single points, and made 4 climbing-image elastic bands, from bent starts. No saddle's vibrations were calculated. The search allows one vacancy, within 5.1 Å of the guest, and at most one host atom on a wrong site, so it leaves out clusters of vacancies. This is diffusion through the perfect lattice, while in a real film grain boundaries are often much faster.", "definitions": "The migration barrier is the highest saddle of the lowest path found on which the guest can travel without end, over the defect's lowest form. The pair has to travel as a whole, so the vacancy must also get round the guest, or leave it and come back. A binding energy is positive where the two attract. The activation energies are the highest saddle over the lone guest on its site, with and without the cost of making the vacancy, and hold at low temperature while few guests are paired. But where a vacancy costs less than the binding energy, most guests on these sites are paired in equilibrium, so the one with equilibrium vacancies counts from the pair, and equals the migration barrier. Clusters aren't allowed for. A guest that prefers another sort of site has to pay that difference too. A removed host atom joins the host. A relaxation volume is by how much the defect would swell a free crystal, and directions are on the conventional cell's three axes.", "known_errors": "Against measurements, the main method's activation energies were 7% off on average (0.23 eV, and at worst 32% too low, for Pt in Pt) for self-diffusion in 9 metals, and 6% off on average (0.22 eV, and at worst 17% too high, for Al in Zr) for 14 solutes in Ni, W, Ti and Zr. Differences between guests in one host were off by 0.28 eV, which is 74% of their mean size, and 10 of the 11 over 0.3 eV had the right sign. That misses our mark for the differences. The barrier wasn't checked apart from the other terms. In tests, a final mesh 1.6 times as dense moved 9 barriers by 0.01 eV on average (0.4% of their size, and 0.03 eV at most), and 21 vacancies' formation energies by 0.03 eV on average (1.4% of their size, and 0.13 eV at most). Cells of twice the size moved 14 barriers by 0.09 eV on average (3.0% of their size, and 0.39 eV at most), and 12 vacancies' formation energies by 0.07 eV on average (2.3% of their size, and 0.29 eV at most). VASP in our DFT code's place moved 7 barriers by 0.01 eV on average (0.3% of their size, and 0.02 eV at most), and 4 vacancies' formation energies by 0.01 eV on average (0.3% of their size, and 0.02 eV at most). The search can miss a lower path or form. Of 53 routes that a test searched again, twice as hard and with other potentials, 4 ended with a saddle or a resting form over 0.1 eV lower, and 2 with one that much higher, by up to 23% of the barrier. Binding energies are less sure in proportion. The denser mesh moved 7 of them by 0.03 eV on average (9% of their size, and 0.06 eV at most), and the larger cells moved 10 by 0.04 eV (10%, and 0.14 eV at most).", "host": {"name": "Al", "structure": "face-centred cubic", "space_group": "Fm-3m (225)", "r²SCAN lattice constants, Å": [3.995, 3.995, 3.995], "r²SCAN bulk modulus, GPa": 91, "supercell": "108 sites, at least 11.98 Å from their images"}, "values": {"migration barrier, eV": {"r²SCAN": 0.8, "PBEsol": 0.67, "RPBE": 0.65, "optB86b-vdW": 0.62}, "vacancy's formation energy, eV": {"r²SCAN": 0.73, "PBEsol": 0.69, "RPBE": 0.55, "optB86b-vdW": 0.52}, "activation energy with equilibrium vacancies, eV": {"r²SCAN": 1.53, "PBEsol": 1.4, "RPBE": 1.23, "optB86b-vdW": 1.18}, "binding energy of the lowest pair, eV": {"r²SCAN": 0.0, "PBEsol": -0.03, "RPBE": -0.04, "optB86b-vdW": -0.04}, "activation energy at a fixed concentration of vacancies, eV": {"r²SCAN": 0.8, "PBEsol": 0.7, "RPBE": 0.68, "optB86b-vdW": 0.66}, "r²SCAN binding energy of a pair 4.89 Å apart, eV": -0.02, "the path's highest hop that moves the guest": {"in which": "the guest moves 2.73 Å", "its top over the lowest pair, eV": {"r²SCAN": 0.55, "PBEsol": 0.54, "RPBE": 0.52, "optB86b-vdW": 0.55}}, "directions": "That barrier is for travel in all three dimensions.", "agreement": "r²SCAN, PBEsol, RPBE and optB86b-vdW put the migration barrier from 0.62 to 0.80 eV, a spread of 23% of r²SCAN's value."}, "rates": {"about": "Each is log₁₀ of a rate in s⁻¹, as ν exp(−E/kT) with that functional's energy. ν is 4.3 THz, the frequency in a sine-shaped well of the limiting hop's r²SCAN height, length and mass. That leaves out the entropy and the number of equivalent hops, which can add two or more decades, and an error of 0.1 eV is 0.75 decades at 400 °C.", "one pair's passages over the highest saddle": {"100 °C": {"r²SCAN": 1.8, "PBEsol": 3.5, "RPBE": 3.9, "optB86b-vdW": 4.3}, "400 °C": {"r²SCAN": 6.7, "PBEsol": 7.6, "RPBE": 7.8, "optB86b-vdW": 8.0}, "800 °C": {"r²SCAN": 8.9, "PBEsol": 9.5, "RPBE": 9.6, "optB86b-vdW": 9.7}}, "one guest atom's, with equilibrium vacancies": {"100 °C": {"r²SCAN": -8.1, "PBEsol": -6.2, "RPBE": -4.0, "optB86b-vdW": -3.3}, "400 °C": {"r²SCAN": 1.2, "PBEsol": 2.2, "RPBE": 3.4, "optB86b-vdW": 3.8}, "800 °C": {"r²SCAN": 5.4, "PBEsol": 6.1, "RPBE": 6.9, "optB86b-vdW": 7.1}}}, "the lowest form, in r²SCAN": {"form": "The guest is on a site of Al, 0.02 Å from its centre. Empty site: Al (4.0 Å from the guest).", "guest's nearest atoms' distances, Å": {"Al": [2.81, 2.81, 2.81, 2.81, 2.82, 2.82, 2.82, 2.82, 2.83, 2.83, 2.83, 2.83]}, "guest's moment, μB": 0.0, "relaxation volume, Å³": -3.8, "atoms around the guest (x y z from it, Å)": "Al 0.00 -1.98 2.00; Al 1.98 0.00 2.00; Al 0.00 1.98 2.00; Al -1.98 0.00 2.00; Al 2.00 -2.00 -0.02; Al 2.00 2.00 -0.02; Al -2.00 2.00 -0.02; Al -2.00 -2.00 -0.02; Al 0.00 -1.99 -2.01; Al 1.99 0.00 -2.01; Al -1.99 0.00 -2.01; Al 0.00 1.99 -2.01"}, "the highest saddle, in r²SCAN": {"on a hop in which": "an atom of Al moves 2.76 Å", "that atom's nearest atoms' distances, Å": {"Al": [2.58, 2.59, 2.6, 2.61, 3.04, 3.04, 3.1], "Li": [3.08]}, "guest's nearest atoms' distances, Å": {"Al": [2.77, 2.81, 2.81, 2.84, 2.85, 2.85, 2.86, 2.86, 2.87, 2.87, 2.9, 3.08]}, "guest's moment, μB": 0.0, "relaxation volume, Å³": 0.6, "atoms around the guest (x y z from it, Å)": "Al 0.00 1.97 1.95; Al -2.02 -1.96 -0.08; Al 2.02 -1.96 -0.08; Al 0.00 -1.94 -2.07; Al 2.14 0.09 1.88; Al -2.14 0.09 1.88; Al -1.99 2.05 -0.09; Al 1.99 2.05 -0.09; Al -1.98 0.05 -2.07; Al 1.98 0.05 -2.07; Al 0.00 2.04 -2.07; Al 0.00 -0.98 2.92"}, "path": {"about": "Energies here are r²SCAN's with the quicker settings, over form A, which is the lowest with the final ones. These hops can be repeated without end, and each round advances the guest by 1.41 Å along [1 1 0] on average.", "forms": {"A": {"energy, eV": 0.0, "form": "The guest is on a site of Al, 0.02 Å from its centre. Empty site: Al (4.0 Å from the guest)."}, "B": {"energy, eV": 0.0, "form": "The guest is on a site of Al, 0.05 Å from its centre. Empty site: Al (2.8 Å from the guest)."}}, "hops": [{"from": "A", "to": "B", "in which": "an atom of Al moves 2.76 Å", "top, eV": 0.79}, {"from": "B", "to": "B", "in which": "the guest moves 2.73 Å", "top, eV": 0.45}, {"from": "B", "to": "A", "in which": "an atom of Al moves 2.76 Å", "top, eV": 0.79}]}, "run_times": ["r²SCAN relaxation of the perfect supercell, in our DFT code (108 atoms): 19 s on 16 vCPUs (AMD EPYC).", "r²SCAN single points at the full cutoff, on the fine mesh with a search for lower electronic states, and on the coarse mesh, in our DFT code, 8 runs (107 to 108 atoms): 16 to 21 s each on one H100.", "single points in PBEsol, RPBE, optB86b-vdW, in our DFT code, 4 runs (107 to 108 atoms): 7 to 16 s each on one H100.", "relaxations of a reference crystal or molecule in each functional, in our DFT code, 4 runs (1 to 2 atoms): 5 to 22 s each on 8 vCPUs (AMD EPYC, Intel Xeon).", "a search for forms and paths with the learned potential PET-MAD-S 1.6, which only proposes structures (107 atoms): 276 s on 8 vCPUs (Intel Xeon).", "a stretch of the search for the lowest path, which is many r²SCAN relaxations and elastic bands, in our DFT code (107 atoms): 28 s on one H100.", "a search for single sites' forms with the learned potential PET-MAD-S 1.6, which only proposes structures, 2 runs (107 to 108 atoms): 72 to 176 s each on 4 vCPUs (AMD EPYC).", "r²SCAN relaxations of one site, in our DFT code, 2 runs (107 to 108 atoms): 16 to 22 s each on 8 vCPUs (AMD EPYC, AMD EPYC 9755)."]}